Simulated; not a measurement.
{"formula": "InSnTe2", "space_group": "R-3m", "property": "electric field gradients and quadrupole couplings", "method": {"name": "r²SCAN+rVV10", "program": "dft", "known_error": "In our tests on 74 crystals, 83 quadrupole couplings of various elements lay typically 10% from the measured ones, and within 25% four times in five, though small ones can be far off."}, "notes": ["The gradients are for atoms at rest. Vzz is the tensor's principal value of largest size. A coupling is the size of eQVzz/h, for the isotope's tabulated quadrupole moment Q (Stone, IAEA, INDC(NDS)-0833, 2021).", "Spin–orbit coupling is left out, which can move the gradients at and beside In, Sn and Te. In our tests it moved some heavy elements' by next to nothing, and Bi's in Bi₂Se₃ by over half."], "caution": "Some of these results are doubtful; see the notes after them.", "values": {"sites": {"In": {"Vzz_1e21_V_per_m2": 0.1, "asymmetry": 0.0, "Vzz_axis": "along c", "isotope": "115In", "quadrupole_coupling_size_MHz": 1.82, "highest_NQR_line_MHz": 0.303}, "Sn": {"Vzz_1e21_V_per_m2": -0.62, "asymmetry": 0.0}, "Te": {"Vzz_1e21_V_per_m2": 0.86, "asymmetry": 0.0}}}, "structure": {"cell": {"a": 4.411, "c": 21.816}, "sites": [["In", "3a", 0, 0, 0], ["Sn", "3b", 0, 0, 0.5], ["Te", "6c", 0, 0, 0.251]], "relaxed_in": "r²SCAN+rVV10", "starting_structure": "a calculated one from the Materials Project"}, "ground_state": {"method": "r²SCAN+rVV10", "program": "dft", "energy_above_hull_meV_per_atom": 40, "magnetic_order": "none"}, "notes_on_the_results": {"notes": ["At In, a coarser mesh of k-points changes the gradient by 27%.", "By Löwdin's projections, In's p orbital along the axis of Vzz holds 0.52 electrons, and the two across it 0.51 each on average. These counts move charge from anions to cations, so they compare only between sites with like neighbours, and to about 0.03 electron. In our tests an imbalance of under 0.2 electron followed the gradient poorly.", "At Sn and Te, a coarser mesh of k-points may change the gradient by up to a quarter, or by 0.04 × 10²¹ V/m² where it is small."]}, "run_times": {"this_property": ["r²SCAN+rVV10 single point with electric field gradients, 2 runs (4 atoms): 13 s (4,000 k-points) and 16 s (8,788 k-points) on 16 vCPUs (AMD EPYC).", "r²SCAN+rVV10 single point (4 atoms, 1,728 k-points): 23 s on 4 vCPUs (AMD EPYC).", "Together these used 9.3 vCPU-minutes."]}}